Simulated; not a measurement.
{"material": "amorphous Zn₀.₉Ga₀.₁O₀.₇₆N₀.₁₉ on GaN", "family": "amorphous insulators on GaN and silicon carbide", "design": {"channel": "GaN", "host": "Zn", "guest": "Ga", "share": 0.1, "nitrogen": 0.2}, "what": "one cell of amorphous Zn₀.₉Ga₀.₁O₀.₇₆N₀.₁₉", "formula": "Ga7Zn63N13O54", "method": "Quenched from the melt with the learned potential PET-MAD, which also gave the vibrations, and relaxed with its cell in r²SCAN (our DFT code). The gap with vibrations is from one snapshot, so its difference from the gap at rest is noisy. A gap is at Γ. It passes over one filled level for every 20 anions, and up to as many empty ones that are spread over fewer than ten atoms. The optical permittivity is from r²SCAN in VASP.", "check_against_measurements": {"summary": "Barriers for holes were compared with 18 photoemission values from three groups, mostly of simple oxides on GaN. A change of insulator within one group's values was 0.63 eV off, against 1.03 eV for predicting no change, but among the metal oxides alone it was hardly better than predicting no change. Barriers for electrons failed the same check (1.6 eV off, no better than no change), and oxynitrides, the interface's own dipole and the other properties are unchecked.", "properties": {"barrier for holes": {"bar": "missed, with an error in a change of 0.63 eV, where 0.5 was allowed and predicting no change gives 1.03", "least_change_taken_as_resolved": "0.65 eV"}}, "failed": {"barrier for electrons": "an error in a change of 1.63 eV, against a bar of 0.50 and 1.60 for predicting no change"}}, "known_limit": "Against 12 measured cases on GaN and SiC, ten of this method's conduction edges were within about 0.8 eV, as often high as low. MgO's was about 3 eV too low, and that of an oxide of Al and Ti 1.5 eV too high. So a change in the barrier for electrons between insulators was no better than predicting none.", "caveats": ["By our own rule, a cell is partly crystallised if its cations' strongest Bragg peak is over half a perfect crystal's. Glassy ones have 0.15 to 0.4 of it, and some lie between.", "The hybrid's gaps of these glasses can miss those of real films by about 2 eV either way. Silica's is 9.9 eV against a measured 8.9 (Afanas'ev and Stesmans, 2000), and MgO's barriers on GaN are 2.3 eV for holes and 0.1 for electrons, against a measured 1.2 and 2.8 (Supardan and colleagues, 2019)."], "quench_ps": 15.6, "partly_crystallised": false, "density_g_cm3": 5.124, "optical_permittivity_zz": 4.613, "gap_ev": {"r2scan": 1.012, "hse06": 2.04, "dielectric_dependent_pbe0": 2.472, "dielectric_dependent_pbe0_with_vibrations": 2.341}, "cations": {"Ga": {"anions_around": 3.857, "median_bond_angstrom": 1.878}, "Zn": {"anions_around": 3.619, "median_bond_angstrom": 1.972}}, "largest_force_left_ev_angstrom": 0.045, "structure_from_learned_potential": {"lattice_angstrom": [[12.262, 0.0, 0.0], [0.0, 12.262, 0.0], [0.0, 0.0, 12.262]], "sites_fractional": [["Zn", 0.1951, 0.2871, 0.3404], ["O", 0.1718, 0.9317, 0.1279], ["Zn", 0.3936, 0.3885, 0.4749], ["O", 0.9193, 0.564, 0.3542], ["O", 0.6074, 0.4624, 0.6815], ["Zn", 0.9842, 0.3239, 0.5251], ["O", 0.4451, 0.6513, 0.3819], ["Zn", 0.9932, 0.1744, 0.6956], ["Zn", 0.7545, 0.3804, 0.7014], ["O", 0.4639, 0.6884, 0.6202], ["N", 0.9419, 0.0457, 0.7638], ["Zn", 0.086, 0.4216, 0.7794], ["Zn", 0.72, 0.4178, 0.4665], ["Zn", 0.9945, 0.153, 0.2609], ["N", 0.9738, 0.671, 0.6204], ["O", 0.5344, 0.5641, 0.1797], ["Zn", 0.004, 0.929, 0.6873], ["Zn", 0.4681, 0.4726, 0.9518], ["O", 0.495, 0.1145, 0.8411], ["Zn", 0.0209, 0.7943, 0.9224], ["N", 0.6122, 0.5441, 0.9389], ["O", 0.547, 0.846, 0.842], ["Zn", 0.2037, 0.1939, 0.8385], ["O", 0.2415, 0.6085, 0.4922], ["Zn", 0.7896, 0.1992, 0.3369], ["N", 0.3238, 0.9372, 0.8969], ["O", 0.7405, 0.9609, 0.8789], ["N", 0.9024, 0.2761, 0.27], ["O", 0.5124, 0.0818, 0.4453], ["Zn", 0.5933, 0.0065, 0.9022], ["Zn", 0.4008, 0.2459, 0.9396], ["Zn", 0.3388, 0.1914, 0.5955], ["O", 0.7061, 0.263, 0.4524], ["Ga", 0.3761, 0.0299, 0.7844], ["O", 0.8881, 0.1733, 0.9769], ["O", 0.4836, 0.7575, 0.0746], ["Zn", 0.7951, 0.8417, 0.9697], ["Zn", 0.1447, 0.4932, 0.5032], ["Zn", 0.2265, 0.8327, 0.8439], ["Zn", 0.4059, 0.1533, 0.3488], ["O", 0.0635, 0.4379, 0.6253], ["Zn", 0.2187, 0.5102, 0.1961], ["Zn", 0.476, 0.7677, 0.4797], ["Zn", 0.5997, 0.595, 0.5848], ["Zn", 0.7305, 0.8155, 0.5459], ["O", 0.6963, 0.6829, 0.6881], ["Zn", 0.9218, 0.5692, 0.8849], ["Zn", 0.3276, 0.6039, 0.632], ["Zn", 0.1807, 0.7661, 0.1284], ["O", 0.3693, 0.4547, 0.611], ["Zn", 0.7887, 0.6258, 0.3942], ["N", 0.484, 0.2531, 0.6213], ["Zn", 0.5856, 0.1837, 0.7247], ["Zn", 0.0294, 0.6494, 0.2754], ["Ga", 0.4732, 0.3863, 0.6996], ["Zn", 0.6827, 0.8228, 0.7753], ["Ga", 0.2144, 0.602, 0.9123], ["O", 0.7277, 0.7609, 0.0885], ["O", 0.0867, 0.8273, 0.7749], ["O", 0.4712, 0.4123, 0.3457], ["Zn", 0.6029, 0.8509, 0.1364], ["Zn", 0.8795, 0.9338, 0.3748], ["O", 0.5949, 0.8682, 0.4962], ["O", 0.2754, 0.1235, 0.7188], ["O", 0.9966, 0.7476, 0.1542], ["N", 0.2593, 0.6602, 0.2187], ["Zn", 0.8682, 0.2821, 0.1196], ["Zn", 0.05, 0.0707, 0.4821], ["Zn", 0.7228, 0.4657, 0.0139], ["Ga", 0.2953, 0.6756, 0.367], ["O", 0.8003, 0.8678, 0.6734], ["O", 0.3223, 0.8234, 0.4134], ["Zn", 0.5989, 0.2772, 0.119], ["Zn", 0.2502, 0.0198, 0.0146], ["O", 0.7707, 0.0484, 0.3959], ["Zn", 0.5674, 0.2226, 0.4968], ["O", 0.4665, 0.3404, 0.0548], ["Zn", 0.7919, 0.0224, 0.7277], ["Zn", 0.5422, 0.9994, 0.5819], ["Zn", 0.7961, 0.1376, 0.5407], ["Zn", 0.9217, 0.5239, 0.6264], ["O", 0.1773, 0.0266, 0.4143], ["O", 0.3566, 0.0397, 0.247], ["O", 0.9413, 0.909, 0.0046], ["O", 0.8681, 0.5365, 0.038], ["Zn", 0.4055, 0.9081, 0.3161], ["Zn", 0.0306, 0.4804, 0.0453], ["Ga", 0.5404, 0.5481, 0.3282], ["Zn", 0.8605, 0.7212, 0.7187], ["O", 0.0357, 0.3186, 0.058], ["O", 0.842, 0.4034, 0.566], ["O", 0.8779, 0.7281, 0.8791], ["Zn", 0.867, 0.678, 0.1023], ["Zn", 0.6745, 0.5663, 0.8005], ["Zn", 0.4218, 0.355, 0.2057], ["O", 0.015, 0.9067, 0.5308], ["Ga", 0.0064, 0.2503, 0.9313], ["O", 0.0841, 0.7491, 0.3888], ["Zn", 0.0057, 0.909, 0.1483], ["N", 0.0802, 0.5259, 0.896], ["O", 0.1454, 0.1777, 0.2337], ["Zn", 0.6282, 0.988, 0.3798], ["Zn", 0.1042, 0.6817, 0.7034], ["O", 0.332, 0.5591, 0.994], ["O", 0.7229, 0.2463, 0.7736], ["O", 0.8329, 0.5042, 0.7725], ["N", 0.9518, 0.1715, 0.5417], ["O", 0.1668, 0.7397, 0.9707], ["Zn", 0.4948, 0.0616, 0.1622], ["N", 0.0688, 0.266, 0.7984], ["Zn", 0.9695, 0.42, 0.2997], ["O", 0.6763, 0.075, 0.6316], ["O", 0.0873, 0.38, 0.4103], ["Zn", 0.4645, 0.806, 0.7179], ["Zn", 0.7471, 0.2502, 0.9201], ["N", 0.7306, 0.3163, 0.0562], ["N", 0.6562, 0.5573, 0.4348], ["O", 0.3146, 0.2472, 0.4427], ["Zn", 0.6028, 0.6483, 0.0522], ["Zn", 0.1682, 0.875, 0.4313], ["Zn", 0.1969, 0.0294, 0.2554], ["N", 0.2617, 0.1757, 0.9841], ["O", 0.8391, 0.7854, 0.4298], ["O", 0.5454, 0.976, 0.0467], ["O", 0.9737, 0.9982, 0.2716], ["O", 0.5161, 0.2021, 0.2289], ["O", 0.2466, 0.6583, 0.7643], ["O", 0.552, 0.9236, 0.2633], ["O", 0.0611, 0.5089, 0.1957], ["Zn", 0.9134, 0.03, 0.9131], ["O", 0.423, 0.9486, 0.6653], ["Zn", 0.3936, 0.6369, 0.1299], ["Zn", 0.4383, 0.8596, 0.97], ["Ga", 0.9799, 0.7583, 0.4965], ["O", 0.2628, 0.3634, 0.2081], ["Zn", 0.1938, 0.2579, 0.1011], ["O", 0.4233, 0.3674, 0.8375]]}, "structure_after_r2scan": {"lattice_angstrom": [[12.034, -0.068, 0.076], [-0.068, 12.426, 0.016], [0.076, 0.016, 12.252]], "sites_fractional": [["Zn", 0.195, 0.2882, 0.3386], ["O", 0.1718, 0.9294, 0.1302], ["Zn", 0.3948, 0.3833, 0.4775], ["O", 0.9241, 0.5629, 0.3558], ["O", 0.6033, 0.4646, 0.6819], ["Zn", 0.9825, 0.3274, 0.5258], ["O", 0.4409, 0.6538, 0.3808], ["Zn", 0.9983, 0.1756, 0.6946], ["Zn", 0.7517, 0.3842, 0.7013], ["O", 0.465, 0.6878, 0.6196], ["N", 0.9478, 0.0451, 0.7603], ["Zn", 0.0874, 0.4216, 0.7795], ["Zn", 0.717, 0.4165, 0.464], ["Zn", 0.991, 0.151, 0.2603], ["N", 0.9777, 0.6693, 0.6182], ["O", 0.5338, 0.567, 0.1796], ["Zn", 0.9999, 0.9252, 0.6807], ["Zn", 0.4622, 0.4727, 0.9541], ["O", 0.4968, 0.1123, 0.8406], ["Zn", 0.0199, 0.7965, 0.9189], ["N", 0.6067, 0.5476, 0.9367], ["O", 0.5481, 0.8409, 0.8446], ["Zn", 0.2068, 0.1924, 0.8369], ["O", 0.2364, 0.6132, 0.4977], ["Zn", 0.7886, 0.1984, 0.3382], ["N", 0.3219, 0.9369, 0.8984], ["O", 0.7433, 0.9595, 0.8792], ["N", 0.9024, 0.2763, 0.2686], ["O", 0.5115, 0.0779, 0.4474], ["Zn", 0.5939, 0.0058, 0.9016], ["Zn", 0.3978, 0.2474, 0.9438], ["Zn", 0.3368, 0.1881, 0.5939], ["O", 0.7069, 0.2623, 0.4552], ["Ga", 0.3764, 0.0271, 0.7849], ["O", 0.8887, 0.1689, 0.976], ["O", 0.4811, 0.7595, 0.0764], ["Zn", 0.795, 0.8424, 0.973], ["Zn", 0.1458, 0.4927, 0.5027], ["Zn", 0.2289, 0.8299, 0.8405], ["Zn", 0.4051, 0.1505, 0.3494], ["O", 0.063, 0.4374, 0.6258], ["Zn", 0.222, 0.5102, 0.1871], ["Zn", 0.4748, 0.7676, 0.4792], ["Zn", 0.598, 0.5937, 0.5825], ["Zn", 0.7303, 0.8062, 0.5505], ["O", 0.6964, 0.6865, 0.6826], ["Zn", 0.9178, 0.573, 0.8845], ["Zn", 0.3282, 0.6021, 0.6309], ["Zn", 0.1786, 0.7666, 0.1278], ["O", 0.3637, 0.453, 0.6113], ["Zn", 0.7904, 0.6254, 0.3934], ["N", 0.4814, 0.2552, 0.6223], ["Zn", 0.5851, 0.1851, 0.7243], ["Zn", 0.0366, 0.6465, 0.2717], ["Ga", 0.4679, 0.3861, 0.7009], ["Zn", 0.6871, 0.8246, 0.7775], ["Ga", 0.213, 0.6046, 0.914], ["O", 0.7268, 0.7601, 0.0908], ["O", 0.087, 0.8264, 0.7694], ["O", 0.4672, 0.4157, 0.3452], ["Zn", 0.6022, 0.8509, 0.1391], ["Zn", 0.8913, 0.9372, 0.3936], ["O", 0.5966, 0.8665, 0.4981], ["O", 0.2749, 0.1176, 0.7173], ["O", 0.995, 0.7482, 0.1563], ["N", 0.2531, 0.6609, 0.221], ["Zn", 0.8705, 0.2852, 0.118], ["Zn", 0.0605, 0.0841, 0.4812], ["Zn", 0.7169, 0.4661, 0.0085], ["Ga", 0.2868, 0.6805, 0.3695], ["O", 0.8058, 0.8684, 0.6733], ["O", 0.3214, 0.8252, 0.4166], ["Zn", 0.6019, 0.2758, 0.1177], ["Zn", 0.2468, 0.0189, 0.0151], ["O", 0.7755, 0.0489, 0.401], ["Zn", 0.566, 0.2172, 0.4985], ["O", 0.4679, 0.3401, 0.0554], ["Zn", 0.794, 0.0227, 0.7262], ["Zn", 0.5427, 0.9947, 0.5829], ["Zn", 0.7975, 0.1387, 0.5429], ["Zn", 0.9219, 0.5246, 0.6251], ["O", 0.1845, 0.0292, 0.4163], ["O", 0.3578, 0.0394, 0.2467], ["O", 0.9434, 0.9093, 0.0045], ["O", 0.865, 0.5382, 0.0377], ["Zn", 0.4045, 0.9119, 0.3194], ["Zn", 0.0288, 0.4799, 0.0408], ["Ga", 0.5369, 0.5507, 0.3285], ["Zn", 0.8635, 0.7209, 0.7169], ["O", 0.0365, 0.3201, 0.0547], ["O", 0.8398, 0.4065, 0.5642], ["O", 0.874, 0.7298, 0.8773], ["Zn", 0.8663, 0.6758, 0.1044], ["Zn", 0.6707, 0.5704, 0.7973], ["Zn", 0.4236, 0.3569, 0.2062], ["O", 0.0092, 0.9049, 0.521], ["Ga", 0.0098, 0.2464, 0.9311], ["O", 0.0912, 0.7488, 0.385], ["Zn", 0.002, 0.9076, 0.151], ["N", 0.0777, 0.5286, 0.8916], ["O", 0.1459, 0.1773, 0.2352], ["Zn", 0.6331, 0.9846, 0.3831], ["Zn", 0.1082, 0.6809, 0.7026], ["O", 0.3244, 0.5563, 0.0029], ["O", 0.7249, 0.2492, 0.771], ["O", 0.8295, 0.5084, 0.7706], ["N", 0.9555, 0.175, 0.5412], ["O", 0.165, 0.7404, 0.9696], ["Zn", 0.4993, 0.0617, 0.1631], ["N", 0.0725, 0.2676, 0.7973], ["Zn", 0.9706, 0.4199, 0.2978], ["O", 0.6756, 0.0747, 0.6346], ["O", 0.0891, 0.3821, 0.4093], ["Zn", 0.4636, 0.8002, 0.7217], ["Zn", 0.7517, 0.2498, 0.9174], ["N", 0.7338, 0.3199, 0.0513], ["N", 0.6546, 0.5549, 0.4332], ["O", 0.3142, 0.2447, 0.4426], ["Zn", 0.6013, 0.6517, 0.049], ["Zn", 0.1654, 0.88, 0.4323], ["Zn", 0.1945, 0.0298, 0.254], ["N", 0.2575, 0.173, 0.9851], ["O", 0.8391, 0.7799, 0.4311], ["O", 0.548, 0.9753, 0.0478], ["O", 0.9768, 0.9975, 0.2743], ["O", 0.5193, 0.2015, 0.2295], ["O", 0.2524, 0.6625, 0.7669], ["O", 0.5545, 0.9246, 0.2658], ["O", 0.0608, 0.5078, 0.1902], ["Zn", 0.9152, 0.0282, 0.9105], ["O", 0.4238, 0.9418, 0.6698], ["Zn", 0.3925, 0.6402, 0.136], ["Zn", 0.4366, 0.8609, 0.9726], ["Ga", 0.9825, 0.7521, 0.492], ["O", 0.2621, 0.3643, 0.2056], ["Zn", 0.1923, 0.2588, 0.1018], ["O", 0.4168, 0.3676, 0.8398]]}, "run_times": ["r²SCAN and HSE06 on the channel's crystal in our DFT code (4 atoms): 11 s on 16 vCPUs (Intel Xeon).", "melt, quench and vibrations of the glass with PET-MAD, 6 runs (137 atoms): 2,970 to 6,340 s each on 4 vCPUs (AMD EPYC).", "r²SCAN relaxation of the glass in our DFT code, 6 runs (137 atoms): 300 to 869 s each on 16 vCPUs (Intel Xeon).", "levels of the glass in our DFT code, once with HSE06 and twice with dielectric-dependent PBE0, 6 runs (137 atoms): 834 to 1,335 s each on 16 vCPUs (Intel Xeon).", "melt and quench of the insulator on the channel with PET-MAD, 10 runs (329 atoms): 1,541 to 2,357 s each on 16 vCPUs (AMD EPYC).", "r²SCAN relaxation of the stack in our DFT code, 10 runs (419 atoms): 474 to 959 s each on 16 vCPUs (Intel Xeon)."]}